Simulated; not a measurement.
{"formula": "GaAlN2", "space_group": "I-42d", "property": "quasiparticle band gap", "method": {"name": "G₀W₀ from r²SCAN, without phonons or spin–orbit coupling, but for the values that name the coupling", "program": "dft", "known_error": "In our tests on 44 semiconductors without heavy atoms, none an oxide, G₀W₀ from r²SCAN missed the measured band gap by 0.15 eV on average, and was more often too wide."}, "notes": ["For the gap with spin–orbit coupling, each band edge is moved as the coupling moves it in r²SCAN.", "Excitons absorb light below this gap: by some tens of meV in a covalent semiconductor, by up to several tenths of an eV in an oxide, and by 1 to 4 eV where molecular ions or separate groups, such as NO₂⁻ or VO₄³⁻, hold them.", "The DFT code gives the quasiparticle levels, and our own scripts extrapolate them in plane waves and k-points and interpolate them onto a denser mesh of k-points."], "caution": "The crystal's structure or ground state is in some doubt; see the notes after the results.", "values": {"band_gap_eV": 4.72, "gap_type": "direct", "valence_top_at": "Γ", "conduction_bottom_at": "Γ", "least_direct_gap_eV": 4.72, "numerical_error_eV": 0.06, "quasiparticle_weight_at_valence_top": 0.79, "quasiparticle_weight_at_conduction_bottom": 0.83, "gap_between_the_same_states_in_r²SCAN_eV": 3.43, "gap_between_the_same_states_with_bare_exchange_eV": 11.3, "band_gap_with_spin_orbit_eV": 4.72, "least_direct_gap_with_spin_orbit_eV": 4.72}, "structure": {"cell": {"a": 4.432, "c": 8.871}, "sites": [["Ga", "4a", 0, 0, 0], ["Al", "4b", 0, 0, 0.5], ["N", "8d", 0.2626, 0.25, 0.125]], "relaxed_in": "r²SCAN", "starting_structure": "a calculated one from the Alexandria database"}, "ground_state": {"method": "r²SCAN", "program": "dft", "energy_above_hull_meV_per_atom": 14, "band_gap_eV": 3.43, "magnetic_order": "none"}, "notes_on_the_results": {"notes": ["On 125 k-points, with the screening and the empty bands cut off at 100 eV, G₀W₀'s gap is an unconverged 4.53 eV. Extrapolating the mesh, from 32 and 125 points, changes that by −0.01 eV. Extrapolating the basis, by runs with harder PAW files and cutoffs of up to 400 eV on a coarser mesh, and by a remainder that is fitted to higher cutoffs in small cells, changes it by +0.20 eV. The numerical error is about ±0.06 eV, mostly from the basis.", "Spin–orbit coupling changes r²SCAN's gap by under 0.02 eV.", "The remaining notes are on the crystal's structure and ground state.", "Another structure of this formula, one from the Materials Project in space group P3m1, lies 6 meV per atom below the crystal."]}, "run_times": {"this_property": ["G₀W₀@r²SCAN quasiparticle energies with their ground state, 5 runs (8 atoms): from 8 s (9 k-points, 224 bands, 100 eV screening cutoff) to 36 s (9 k-points, 871 bands, 260 eV screening cutoff) on 4 vCPUs (AMD EPYC), summing to 1.7 min.", "G₀W₀@r²SCAN quasiparticle energies with their ground state (8 atoms, 9 k-points, 1,624 bands, 400 eV screening cutoff): 44 s on 16 vCPUs (AMD EPYC).", "r²SCAN single point with band energies (8 atoms, 5×5×5 k-mesh, bands at 19 k-points): 6 s on 4 vCPUs (AMD EPYC).", "r²SCAN+SOC single point with band energies (8 atoms, 5×5×5 k-mesh, with a search for the band edges over many further k-points): 6 s on 16 vCPUs (AMD EPYC).", "Together these used 21 vCPU-minutes."]}}